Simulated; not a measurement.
{"formula": "Mg2B24C", "space_group": "P-4n2", "property": "self-trapping of a carrier as a small polaron", "of": {"carrier": "electron"}, "method": {"name": "r²SCAN supercell at one k-point, searched from several distortions in PBEsol, with the carrier's self-interaction avoided by taking its energy from an orbital of the distorted, neutral cell and its forces from a run with a twentieth of it, and corrected for the cell's size", "program": "VASP 6.6.1, with our DFT code for the permittivities, and pydefect 0.10.1 for the correction", "known_error": "In 34 cases in oxides and halides, of which only three were free holes, it agreed with measurement on whether a carrier traps itself."}, "notes": ["Only a few of the crystal's bonds and sites were distorted, so a trap elsewhere isn't ruled out.", "The remaining notes are on the crystal's structure and ground state.", "The gap in r²SCAN is typically 20 to 30% too narrow, by our tests."], "structure": {"cell": {"a": 8.947, "c": 5.077}, "sites": [["Mg", "2a", 0, 0, 0], ["Mg", "2c", 0, 0.5, 0.25], ["B", "8i", 0.0778, 0.2407, 0.9153], ["B", "8i", 0.0797, 0.3252, 0.5985], ["B", "8i", 0.0926, 0.7692, 0.0874], ["B", "8i", 0.0985, 0.6938, 0.4164], ["B", "8i", 0.116, 0.1283, 0.6245], ["B", "8i", 0.2354, 0.2514, 0.4149], ["C", "2b", 0, 0, 0.5]], "relaxed_in": "r²SCAN", "starting_structure": "a calculated one from the Materials Project"}, "values": {"trapping_energy_eV": 0.0}, "ground_state": {"method": "r²SCAN", "program": "our DFT code", "energy_above_hull_meV_per_atom": 0, "magnetic_order": "none"}, "notes_on_the_results": {"notes": ["The supercell has 108 atoms, and its images lie 10.2 Å apart. In that cell, at one mean-value k-point, away from Γ, VASP relaxed five starting distortions with PBEsol, in which none bound the electron, and then the likeliest that hadn't stayed localised with r²SCAN. In r²SCAN, at that k-point, the undistorted cell's lowest empty orbital is 95% on B, counting only what lies within spheres about the atoms, which would miss much of it if it is s-like.", "No self-trapped electron was found. Held on and around one B (one with 5 B neighbours), it costs 0.4 eV more than a free one in PBEsol. From the likeliest other starting structure it spread too far to count as localised in both functionals, even when the forces that it exerts on the atoms were artificially increased. So the trapping energy is given as 0. A large polaron, wider than the cell, isn't ruled out.", "A starting distortion around a single atom was calculated for B, and for no other element. A lower state may have been missed, since the starting structures covered three of the six sites of B."]}, "run_times": {"this_property": ["Our DFT code, r²SCAN single point (54 atoms, 24 k-points): 19 s on 4 vCPUs (AMD EPYC).", "Our DFT code, r²SCAN DFPT Γ-point phonons, permittivity and Born charges with their ground state (54 atoms, 54 k-points, further k-points of its own for the field's response): 3.8 min on 16 vCPUs (AMD EPYC).", "pydefect, finite-size charge corrections: 5 s on 4 vCPUs (AMD EPYC)."]}}